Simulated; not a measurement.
{"molecule": "Ni(NH2)", "what": "How amidonickel ionises, takes up an electron and breaks into ions, in the gas", "formula": "H2NNi", "ligands": {"NH2": "amido"}, "about": "Each species is calculated as one molecule in vacuum, in its lowest form found. Molecules are chosen to fill series, and some have never been made.", "series": ["The ions of M(NH2), in the gas", "The ions of NiX, in the gas", "Ions by the loss of NH2 from M(NH2), in the gas", "Ions by the loss of X from NiX, in the gas"], "method": {"program": "PySCF 2.15.1, with density fitting. Our own code converges most of its orbitals, by direct minimisation, moves the atoms, and does some of its sums in a faster order.", "structures": "Relaxed in ωB97X-D3(BJ) and def2-TZVP (def2-SVP on C and H past 12 atoms), with core potentials beyond Kr, and with diffuse s and p functions for an anion. Differences of its forces gave the harmonic vibrations. Hirshfeld's charges and spins rest on spherical, spin-restricted Hartree–Fock atoms in their ground configurations, with fractional fillings.", "search": "A neutral's shapes, conformers and spins were searched with the learned potential OrbMol-v2, and then with DFT. Each ion was relaxed in its likely spins, first in def2-SVP, from the neutral's structure, from forms that the potential proposed and, with up to 8 atoms, from stretched and bent ones. It's the lowest form that any start reached, even if its bonds changed. Other isomers weren't searched for, and may lie lower.", "energies": "Differences of single points on those structures, with all electrons and scalar relativity (X2C), in x2c-TZVPPall with diffuse s, p and d functions (on H, x2c-TZVPall with a diffuse s). Each electronic state is the lowest found in ωB97X-D3(BJ), and the other methods start from it. Open shells are unrestricted, and so is a singlet where that was found to lower it. The main method is ωB97M-V, whose VV10 term is added after convergence, and B2GP-PLYP is a double hybrid. Each species has the spin that is lowest in ωB97M-V, unless all three other functionals put another lower. PBE0, and r²SCAN more so, tend to spread a hole or an extra electron too widely, which makes such ions too stable. An anion counts only if it holds its electron, in ωB97M-V and at its own structure, since the energy of one that doesn't depends on the basis.", "CCSD(T)": "On BHandHLYP's determinant of the same state, in x2c-QZVPPall with diffuse s to f functions (on H, x2c-TZVPPall with diffuse s and p). The empty orbitals are cut to the natural ones with fillings over about 10⁻⁴, and MP2 adds the rest. The valence is correlated, with the outer core of groups 1 to 12 and the filled d shell of groups 13 and 14. It isn't extrapolated to a complete basis.", "shared_terms": "Every method's value includes the same spin–orbit shift, from two-component X2C with Boettger's screening, in a split-valence basis, with 30% exact and 70% non-collinear Slater exchange, whose spin part is scaled where a transition metal's spin would otherwise change. In tests that scaling itself lowered a state by up to 0.14 eV (2% of an ionisation energy), and which states had it isn't recorded. The shift can also miss much of a degenerate level's lowering, which matters most in small radicals of heavy metals. Adiabatic values and thresholds are for 0 K, with the same unscaled zero-point energies. Vertical ones have none. An affinity is positive where the anion lies below the neutral.", "neutrals_whose_search_was_refined_in_PBE0-D3(BJ)_in_dft": ["NH2"]}, "checks_against_measurements": ["On 24 measured vertical ionisation energies of transition metals' compounds (d⁰ and d¹⁰ halides and oxides, metallocenes and two carbonyls), ωB97M-V is off by a mean of 0.22 eV (2.3%), which passes the limit of 5% that was set beforehand, as do its trends. It had no case like this one, so this counts as unchecked.", "On 23 measured adiabatic ionisation energies of transition metals' compounds (small oxides, carbonyls, Cp compounds and three monofluorides), ωB97M-V is off by a mean of 0.22 eV (2.9%), which passes the limit of 5% that was set beforehand, as do its trends. It had no case like this one, so this counts as unchecked.", "On 36 measured adiabatic electron affinities of transition metals' compounds (mostly oxides and carbonyls, with only two halides), ωB97M-V is off by a mean of 0.20 eV (9.8%), which passes the limit of 12% that was set beforehand, as do its trends. It had no case like this one, so this counts as unchecked.", "On 14 measured vertical detachment energies (two thirds of them of metal halides' closed-shell anions), ωB97M-V is off by a mean of 0.13 eV (2.7%), but that is too few to judge. It gave no value for 1 more. Its mean signed error is -2.0%, and its largest is 0.22 eV. Its differences between related molecules are 17% off, and 5 of the 5 that are clearly not zero have the right sign. The other methods' mean errors are PBE0-D3(BJ) 11.1% on 14, r²SCAN-D4 15.0% on 14, B2GP-PLYP-D3(BJ) 5.4% on 14, CCSD(T) 1.2% on 14.", "On 16 measured thresholds of dissociative ionisation (of halomethanes, three hydrides and three carbonyls), ωB97M-V is off by a mean of 0.25 eV (2.1%), which passes the limit of 3% that was set beforehand, as do its trends. It had no case like this one, so this counts as unchecked.", "Vertical affinities and the other thresholds have no check of their own."], "check_of_the_search": "120 of these molecules, of up to 25 atoms, were drawn at random and calculated again from other starts, with twice the search. Of 63 main-group ones, 59 kept their ionisation energies and adiabatic affinity within 0.05 eV (about 0.5% of an ionisation energy), and in 1 a value changed by over 0.2 eV or only one search found the ion. Of 57 with a transition metal, 54 kept their ionisation energies and adiabatic affinity within 0.05 eV (about 0.5% of an ionisation energy), and in none a value changed by over 0.2 eV or only one search found the ion.", "check_in_a_second_code": "Psi4 1.11 repeated ωB97M-V's single points for 56 small molecules drawn at random, from its own first guess and with no search for the electronic state. Of 99 adiabatic ionisation energies and affinities, 88 agree within 0.02 eV (about 0.2% of an ionisation energy, or 1% of an affinity), and 9 differ by over 0.1 eV. In 8 of those Psi4's total energies are the higher, as they would be if it stopped in a higher state. The median difference is 0.3 meV. ", "doubts": ["Some of these results are doubtful; see the notes after them."], "ionisation": {"vertical_ionisation_energy": {"eV": {"ωB97M-V": 7.55, "PBE0-D3(BJ)": 7.47, "r²SCAN-D4": 7.56, "B2GP-PLYP-D3(BJ)": 7.01, "CCSD(T)": 7.61}, "agreement": "They agree on its sign, and span 0.60 eV (8% of ωB97M-V's).", "of_which_eV": {"spin–orbit": 0.0}}, "adiabatic_ionisation_energy": {"eV": {"ωB97M-V": 7.58, "PBE0-D3(BJ)": 7.5, "r²SCAN-D4": 7.58, "B2GP-PLYP-D3(BJ)": 6.65, "CCSD(T)": 7.63}, "agreement": "They agree on its sign, and span 0.98 eV (13% of ωB97M-V's).", "of_which_eV": {"zero-point": 0.02, "spin–orbit": 0.0}}, "the_ion's_relaxation_from_the_neutral's_structure_in_ωB97M-V_eV": 0.0, "the_orbital_that_is_emptied_in_ωB97M-V": {"percent_on": {"Ni 3d": 69, "Ni 4s": 29}, "rms_radius_Å": 1.1, "without_that_electron_it_is_a": "triplet"}}, "attachment": {"vertical_electron_affinity": {"eV": {"ωB97M-V": 0.58, "PBE0-D3(BJ)": 0.74, "r²SCAN-D4": 0.81, "B2GP-PLYP-D3(BJ)": 0.87, "CCSD(T)": 0.76}, "agreement": "They agree on its sign, and span 0.29 eV (50% of ωB97M-V's).", "of_which_eV": {"spin–orbit": 0.0}}, "adiabatic_electron_affinity": {"eV": {"ωB97M-V": 0.69, "PBE0-D3(BJ)": 0.79, "r²SCAN-D4": 0.83, "B2GP-PLYP-D3(BJ)": 1.05, "CCSD(T)": 0.69}, "agreement": "They agree on its sign, and span 0.36 eV (52% of ωB97M-V's).", "of_which_eV": {"zero-point": 0.02, "spin–orbit": 0.0}}, "anion's_vertical_detachment_energy": {"eV": {"ωB97M-V": 0.75, "PBE0-D3(BJ)": 0.86, "r²SCAN-D4": 0.95, "B2GP-PLYP-D3(BJ)": 1.06, "CCSD(T)": 0.97}, "agreement": "They agree on its sign, and span 0.31 eV (41% of ωB97M-V's).", "of_which_eV": {"spin–orbit": 0.0}}, "the_ion's_relaxation_from_the_neutral's_structure_in_ωB97M-V_eV": -0.08, "the_extra_electron's_orbital_in_the_relaxed_anion_in_ωB97M-V": {"percent_on": {"Ni 4s": 60, "N 2p": 8, "N 2s": 5, "Ni 3d": 4, "beyond the free atoms' filled and partly filled shells": 23}, "rms_radius_Å": 2.3, "without_that_electron_it_is_a": "doublet"}}, "breaking": {"a_threshold_is": "The least energy that an electron has to bring, for two parts at rest in their lowest forms. An ion can appear later than that, since no barrier or rate of breaking is calculated, and attachment happens only at the molecule's resonances, which aren't calculated either. A negative threshold means that the step gives out energy. To break a bond into neutrals or an ion pair, an electron usually has to excite the molecule first, which can take several eV more than the energy given. Only the breaks that are listed were calculated, and another, such as one within a ligand or the loss of H2 or HX, may need less.", "breaks": [{"parts": [{"species": "Ni", "name": "nickel atom", "spins": {"Ni": "triplet", "Ni⁺": "doublet", "Ni⁻": "doublet"}, "in_ωB97M-V_eV": {"adiabatic ionisation energy": 7.5, "adiabatic electron affinity": 1.06}}, {"species": "NH2", "name": "amino radical", "spins": {"NH2": "doublet", "NH2⁺": "triplet", "NH2⁻": "singlet"}, "in_ωB97M-V_eV": {"adiabatic ionisation energy": 11.11, "adiabatic electron affinity": 0.67}}], "thresholds": [{"bond dissociation energy at 0 K": "Ni(NH2) → Ni + NH2", "eV": {"ωB97M-V": 2.84, "PBE0-D3(BJ)": 2.64, "r²SCAN-D4": 2.8, "B2GP-PLYP-D3(BJ)": 1.78, "CCSD(T)": 2.88}, "agreement": "They agree on its sign, and span 1.10 eV (39% of ωB97M-V's).", "of_which_eV": {"zero-point": -0.11, "spin–orbit": -0.01}}, {"dissociative ionisation": "e⁻ + Ni(NH2) → Ni⁺ + NH2 + 2 e⁻", "eV": {"ωB97M-V": 10.34, "PBE0-D3(BJ)": 10.47, "r²SCAN-D4": 11.08, "B2GP-PLYP-D3(BJ)": 9.42, "CCSD(T)": 10.47}, "agreement": "They agree on its sign, and span 1.66 eV (16% of ωB97M-V's).", "of_which_eV": {"zero-point": -0.11, "spin–orbit": -0.03}, "dissociation_energy_of_Ni(NH2)⁺_into_these_in_ωB97M-V_eV": 2.77}, {"dissociative ionisation": "e⁻ + Ni(NH2) → Ni + NH2⁺ + 2 e⁻", "eV": {"ωB97M-V": 13.95, "PBE0-D3(BJ)": 13.74, "r²SCAN-D4": 13.88, "B2GP-PLYP-D3(BJ)": 12.86, "CCSD(T)": 14.01}, "agreement": "They agree on its sign, and span 1.15 eV (8% of ωB97M-V's).", "of_which_eV": {"zero-point": -0.17, "spin–orbit": -0.01}, "dissociation_energy_of_Ni(NH2)⁺_into_these_in_ωB97M-V_eV": 6.37}, {"dissociative attachment": "e⁻ + Ni(NH2) → Ni⁻ + NH2", "eV": {"ωB97M-V": 1.78, "PBE0-D3(BJ)": 1.64, "r²SCAN-D4": 1.82, "B2GP-PLYP-D3(BJ)": 0.78, "CCSD(T)": 1.7}, "agreement": "They agree on its sign, and span 1.04 eV (58% of ωB97M-V's).", "of_which_eV": {"zero-point": -0.11, "spin–orbit": -0.03}, "dissociation_energy_of_Ni(NH2)⁻_into_these_in_ωB97M-V_eV": 2.47}, {"dissociative attachment": "e⁻ + Ni(NH2) → Ni + NH2⁻", "eV": {"ωB97M-V": 2.17, "PBE0-D3(BJ)": 2.1, "r²SCAN-D4": 2.27, "B2GP-PLYP-D3(BJ)": 1.13, "CCSD(T)": 2.16}, "agreement": "They agree on its sign, and span 1.14 eV (53% of ωB97M-V's).", "of_which_eV": {"zero-point": -0.12, "spin–orbit": -0.01}, "dissociation_energy_of_Ni(NH2)⁻_into_these_in_ωB97M-V_eV": 2.86}, {"ion pair": "e⁻ + Ni(NH2) → Ni⁺ + NH2⁻ + e⁻", "eV": {"ωB97M-V": 9.67, "PBE0-D3(BJ)": 9.93, "r²SCAN-D4": 10.55, "B2GP-PLYP-D3(BJ)": 8.78, "CCSD(T)": 9.75}, "agreement": "They agree on its sign, and span 1.77 eV (18% of ωB97M-V's).", "of_which_eV": {"zero-point": -0.12, "spin–orbit": -0.03}}]}], "notes": ["In ωB97M-V the lowest dissociative ionisation here is e⁻ + Ni(NH2) → Ni⁺ + NH2 + 2 e⁻, at 10.34 eV. It's the lowest in the other methods too.", "In ωB97M-V the lowest dissociative attachment here is e⁻ + Ni(NH2) → Ni⁻ + NH2, at 1.78 eV. It's the lowest in the other methods too."]}, "structures": [{"species": "Ni(NH2)", "spin": "doublet", "⟨S²⟩_in_ωB97M-V": 0.82, "spins_relaxed": ["doublet", "quartet"], "starts_relaxed": {"by the learned potential": 34, "by DFT": 10}, "in_ωB97X-D3(BJ)": {"parts": [{"part": "Ni", "count": 1, "Hirshfeld_charge_e": 0.21, "Hirshfeld_spin": 0.87}, {"part": "NH2", "count": 1, "distances_Å": {"Ni–N": 1.764}, "Hirshfeld_charge_e": -0.21, "Hirshfeld_spin": 0.13}], "zero_point_energy_eV": 0.634, "harmonic_wavenumbers_cm⁻¹": "117 619 670 1537 3593 3690", "atoms_Å": "Ni 0.000 0.000 0.000; N 0.823 -0.600 1.440; H 1.487 -0.069 1.982; H 0.690 -1.517 1.835"}}, {"species": "Ni(NH2)⁺", "spin": "triplet", "⟨S²⟩_in_ωB97M-V": 2.01, "spins_relaxed": ["singlet", "triplet", "quintet"], "electronic_energies_of_other_low_spins_over_this_one_eV": {"singlet": {"ωB97M-V": 0.24, "PBE0-D3(BJ)": 0.26, "r²SCAN-D4": 0.33, "B2GP-PLYP-D3(BJ)": 0.29, "note": "This is a mixture of spins (⟨S²⟩ is 1.01 in ωB97M-V), so the pure singlet's gap may differ much. It's probably about twice as large."}}, "starts_relaxed": {"by the learned potential": 18, "by DFT": 6}, "in_ωB97X-D3(BJ)": {"parts": [{"part": "Ni", "count": 1, "Hirshfeld_charge_e": 0.77, "Hirshfeld_spin": 1.31}, {"part": "NH2", "count": 1, "distances_Å": {"Ni–N": 1.785}, "Hirshfeld_charge_e": 0.23, "Hirshfeld_spin": 0.69}], "zero_point_energy_eV": 0.653, "harmonic_wavenumbers_cm⁻¹": "579 634 652 1579 3501 3590", "atoms_Å": "Ni 0.000 0.000 0.000; N 0.839 -0.609 1.453; H 1.519 -0.085 2.000; H 0.709 -1.533 1.860"}}, {"species": "Ni(NH2)⁻", "spin": "triplet", "⟨S²⟩_in_ωB97M-V": 2.02, "spins_relaxed": ["singlet", "triplet"], "electronic_energies_of_other_low_spins_over_this_one_eV": {"singlet": {"ωB97M-V": 0.16, "PBE0-D3(BJ)": 0.2, "r²SCAN-D4": 0.2, "B2GP-PLYP-D3(BJ)": -0.45, "note": "This is a mixture of spins (⟨S²⟩ is 0.84 in ωB97M-V), so the pure singlet's gap may differ much. It's probably about twice as large."}}, "starts_relaxed": {"by the learned potential": 20, "by DFT": 6}, "in_ωB97X-D3(BJ)": {"parts": [{"part": "Ni", "count": 1, "Hirshfeld_charge_e": -0.59, "Hirshfeld_spin": 1.88}, {"part": "NH2", "count": 1, "distances_Å": {"Ni–N": 1.863}, "Hirshfeld_charge_e": -0.41, "Hirshfeld_spin": 0.12}], "zero_point_energy_eV": 0.614, "harmonic_wavenumbers_cm⁻¹": "182 526 544 1532 3513 3604", "atoms_Å": "Ni 0.000 0.000 0.000; N 0.987 -0.660 1.436; H 1.476 -0.039 2.071; H 0.678 -1.470 1.960"}}], "notes_on_the_results": {"doubts": ["The double hybrid lies 0.97 eV outside the other functionals' range for e⁻ + Ni(NH2) → Ni + NH2⁻ (and over 0.6 eV for the adiabatic ionisation energy and 5 more thresholds). Either side may be wrong, as where one determinant describes a species badly.", "In the reference determinant of CCSD(T), Ni(NH2) is a mixture of spins (⟨S²⟩ is 1.24, against 0.75 for a pure doublet), which makes CCSD(T) and B2GP-PLYP-D3(BJ) less sure.", "In B2GP-PLYP-D3(BJ), Ni(NH2) slid away from the electronic state that it started in.", "The methods disagree on the spin of Ni(NH2)⁻: the singlet is lower in B2GP-PLYP-D3(BJ), by up to 0.45 eV. The relaxed Ni(NH2)⁻ is taken as the triplet in every method.", "In CCSD(T), Ni(NH2)⁻ slid away from the electronic state that it started in.", "In r²SCAN-D4, Ni slid away from the electronic state that it started in.", "In the reference determinant of CCSD(T), Ni(NH2) at the anion's structure is a mixture of spins (⟨S²⟩ is 1.32, against 0.75 for a pure doublet), which makes CCSD(T) and B2GP-PLYP-D3(BJ) less sure.", "In B2GP-PLYP-D3(BJ), Ni(NH2) at the anion's structure slid away from the electronic state that it started in."]}, "run_times": ["search over shapes, conformers and spins, with the learned potential OrbMol-v2 (4 atoms): 13 s on 4 vCPUs (Intel Xeon).", "ωB97X-D3(BJ) relaxations of a neutral species, with its vibrations, and its single points in four functionals and with spin–orbit coupling, and its ions at that structure, its Hartree–Fock orbitals and its dipole in small fields, in PySCF, 3 runs (1 to 4 atoms): 36 to 397 s each on 4 vCPUs (AMD EPYC).", "CCSD(T) in a quadruple-zeta basis, in PySCF, 3 runs (4 atoms): 111 to 339 s each on 8 vCPUs (AMD EPYC).", "search over the ions' shapes, conformers and spins, with the learned potential OrbMol-v2, 2 runs (3 to 4 atoms): 14 to 16 s each on 4 vCPUs (AMD EPYC, Intel Xeon).", "ωB97X-D3(BJ) relaxations of a cation, with its vibrations, and its single points in four functionals and with spin–orbit coupling, in PySCF, 3 runs (1 to 4 atoms): 22 to 240 s each on 4 vCPUs (AMD EPYC).", "ωB97X-D3(BJ) relaxations of an anion, with its vibrations, and its single points in four functionals and with spin–orbit coupling, in PySCF, 3 runs (1 to 4 atoms): 26 to 505 s each on 4 vCPUs (AMD EPYC).", "CCSD(T) in a quadruple-zeta basis, in PySCF, 6 runs (1 to 3 atoms): 9 to 70 s each on 4 vCPUs (AMD EPYC)."]}